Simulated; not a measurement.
{"defect": "a vacancy of O", "passivant": "2 F", "place": "1.0 Å into the amorphous InGaZn₄O₇ from interface 1, amorphous InGaZn₄O₇ under amorphous Al₂O₃", "stack": "amorphous Al₂O₃ on amorphous InGaZn₄O₇", "series": ["the passivants of one O vacancy (at O248, a vacancy of O) in a stack of amorphous Al₂O₃ on amorphous InGaZn₄O₇, by the passivant", "2 F at the O vacancy of amorphous InGaZn₄O₇ in a stack of amorphous Al₂O₃ on amorphous InGaZn₄O₇, by its depth at interface 1, amorphous InGaZn₄O₇ under amorphous Al₂O₃"], "model": "The clean cell has 273 atoms and is 11.0 × 11.0 Å in the plane. It repeats 14 Å of amorphous InGaZn₄O₇ and 11 Å of amorphous Al₂O₃, with no vacuum. The periodic stack has 14 Å of amorphous InGaZn₄O₇ and 11 Å of amorphous Al₂O₃, with two abrupt interfaces and no hydrogen. Both glasses were melted and quenched together, with walls to keep their cations from mixing, on the learned potential NEP89, and then annealed on the learned potential PET-MAD, while a restraint kept the layers from polarising along the normal. This one was chosen from 10 that r²SCAN relaxed, by their energies, gaps, built-in fields and odd coordinations. r²SCAN aged it by keeping whichever of 490 local disturbances lowered it, and relaxed its atoms and its period at a fixed area. The disorder of so small a cell leaves a built-in field of about 0.6 V/nm in the amorphous Al₂O₃, in r²SCAN. It is one model of many possible local structures.", "method": "Plane-wave PAW DFT in our DFT code, with waves that fade out about a cutoff of 510 eV and end at 561, the one k-point (¼, ¼, ¼) and 0.01 eV of Gaussian smearing. The meta-GGA r²SCAN and the screened hybrid HSE06 each relaxed all the atoms, at a fixed lattice. The learned potential PET-MAD, which knows no charge, relaxed 100 starts of the bare defect and 108 with the passivant, and proposed their forms. Rough neutral single points, and then the relaxed states' orbitals, suggested which charges could be stable with the Fermi level between about -0.1 and 4.1 eV on HSE06's scale below. No charge past ±4 was tried, nor past ±2 in a cell that differs from the clean one only by an O atom or an added H. r²SCAN relaxed the likeliest forms, and any that were built by rule, with the charge +2, +1 or 0 when bare and +2, +1 or 0 with the passivant. In each charge that the bare defect or the passivated one held, it also relaxed any new form among the lowest two that another learned potential found from those forms and 32 or more distortions. For the bare and the passivated defect that search had two rounds, whose starts and forms are counted together, repeats included. The second had more and other distortions, and handed up to twice as many forms to r²SCAN. HSE06 relaxed the lowest of them, and further starts. Each charge's lowest state was then solved again with a free spin and a search for lower electronic states. A charge counts only if it stays at the defect, and its periodic images are removed by this study's own solution of Komsa and Pasquarello's model for layered dielectrics. The single points are only of the charges that HSE06 holds. So small a cell can't show a shallow level. A layer's band edges are calculated apart, in the same functional on a k-mesh, and lined up by the potential at its inner atoms. They are the bulk material's, and lack a thin layer's confinement, though a monolayer's are those of the lone sheet. A crystal's have r²SCAN's shift from spin–orbit coupling, which nothing else has, and a glass's lie in the tails of its bands. No energy has vibrations or temperature.", "known_errors": "Against 10 measured activation energies of H₂'s reaction with dangling bonds and of the H's loss, with zero-point terms, HSE06 was 0.35 eV off on average (16% of their size). That missed our marks, but beat predicting no change between like cases. The others' mean misses were: HISS 0.36 eV (17%), r²SCAN 0.39 eV (18%). At the Si and Ge of a channel, its barriers counted from H₂ in the gas were on average 0.33 eV too low (21%), and its energies to free an H atom 0.48 eV too high (18%). Some of the measured barriers count from H₂ dissolved in the oxide, which could move that first error by 0.1 eV (6%) either way. Those are all in Si, SiGe, SiC or SiO₂, and no other material's, passivant's or step's energy was checked. r²SCAN's anharmonic X–H stretches were on average 2.6% from 12 measured ones, some of them on free surfaces. That failed our check, as it did no better between like cases than predicting no change. Against 10 measured levels of dangling bonds at Si and SiC under SiO₂, HSE06 was 0.58 eV off on average (28% of the gap). That failed our check, as it did no better between like cases than predicting no change. On Si its +1/0 levels were on average 0.31 eV too low (28%), and its 0/−1 levels 0.13 eV too high (12%). On SiC those of a C adatom over a second-layer C, which may not be the measured centre, were 2.01 eV too high (62%). Against 46 measured levels of main-group defects in bulk crystals, placed in the middle of such stacks' channels, HSE06 gave a value for 43, and was 0.13 eV off on average (7% of the gap). That missed our marks, but beat predicting no change between like cases. Against 24 measured levels of transition metals placed likewise, HSE06 was 0.18 eV off on average (13% of the gap). That passed our check. Against 9 measured levels in insulators, which are less surely assigned, HSE06 gave a value for 7, and was 0.54 eV off on average (8% of the insulator's calculated gap), mostly too low. That missed our marks, but beat predicting no change between like cases. Against 36 measured valence offsets at insulators, HSE06 was 0.73 eV off on average (36% of their size), mostly too low. That missed our marks, but beat predicting no change between like cases. HSE06's isotropic hyperfine couplings were a median of 22% from 9 measured ones. That missed our marks, but beat predicting no change between like cases. A 4×4 k-mesh moved r²SCAN's formation energies of seven defects by up to 0.03 eV (about 1%) in a stack on Si that is 12 Å wide, and a Si vacancy's by 0.18 eV (about 5%) in one of 11 Å. The search for forms had one round unless the method says two, and it can miss a lower one, above all in a glass. After one round, a harder search put some charge over 0.1 eV lower in r²SCAN in 18 of 70 random defects, by 0.55 eV on average (19% of those formation energies) and up to 1.3. After two, a third round did so in 8 of 50 others, by 0.47 eV on average (23% of those formation energies) and up to 1.0. A state with fewer than two unpaired electrons had our DFT code's light search for lower electronic states, and its standard one lowered none of 180 such states. In 139 defects, VASP's r²SCAN levels on the same structures differed by 0.02 eV on average (0.8% of the first layer's HSE06 gap). In 73 cases drawn at random, a wider search from another seed found a passivated form over 0.1 eV lower in r²SCAN for 21, by up to 3.44 eV (74% of its binding energy). In 69 cases, VASP's r²SCAN binding energy on the same structures differed by 0.03 eV on average (0.5%).", "notes": ["The lone interstitial: In HSE06's charge −1 it brings the new bonds In18–F274 and Zn41–F274. Charge +1 is lower in part of the gap, with holes in a new bond between two of the stack's anions beside the F. At the valence edge only the ion is used, since such a glass can trap holes in that way by itself.", "In HSE06 the valence band of amorphous Al₂O₃ reaches into the gap of amorphous InGaZn₄O₇, to 0.18 eV, so a level or a Fermi level under that lies in that band.", "Bare: In charge +1 and 0 the atoms ended in different forms in HSE06 and r²SCAN, so part of their difference is one of structure.", "Bare: No vacancy was annealed. An ionic glass can close up around an ionised one, so charge +2 may reach lower forms, which would raise its levels. In two bulk cells of amorphous IGZO, anneals gained 0.5 to 0.9 eV, though much of that may have been the glass's own ageing.", "Bare: A level within about 1 eV of an edge of amorphous InGaZn₄O₇ may be that of a carrier which the glass traps by itself, beside the defect.", "Bare: At a level outside the gap of amorphous InGaZn₄O₇, one of the two charges would in time give its carrier to those bands. It stays at the defect here, since this thin cell's gap is wider or its own atoms hold it.", "With the passivant: Other charges were tried only in r²SCAN, which gave none that HSE06 took up. This cell can't show a shallow level.", "Bare: In HSE06's charge 0 the atoms that have moved or rebonded reach nearly or right across the cell, so that form may need its own periodic images. "], "conventions": "Edges, levels and orbitals count from each functional's own valence edge of amorphous InGaZn₄O₇, where that layer comes nearest to the bare defect, though a lone interstitial inside that layer counts from the edge at its own place. A built-in field makes that edge vary with depth, which moves any energy that changes the charge. A binding energy is what it takes to remove the passivant, and a reaction energy is negative where passivation gives energy off. An energy at an edge or at mid-gap has the Fermi level there in amorphous InGaZn₄O₇, and each defect in its lowest held charge. Atoms keep their numbers in the clean stack, added ones follow those, and z runs across the layers. Each near atom is at its periodic image nearest the defect, so a bond may cross the cell's edge. An IAO charge is an atom's charge in our DFT code's intrinsic atomic orbitals.", "band_edges_eV": {"HSE06": {"amorphous InGaZn₄O₇": {"valence": 0.0, "conduction": 2.47}, "amorphous Al₂O₃": {"valence": 0.18, "conduction": 5.61}}, "HISS": {"amorphous InGaZn₄O₇": {"valence": 0.0, "conduction": 3.4}, "amorphous Al₂O₃": {"valence": 0.09, "conduction": 6.6}}, "TASK": {"amorphous InGaZn₄O₇": {"valence": 0.0, "conduction": 2.25}, "amorphous Al₂O₃": {"valence": 0.04, "conduction": 6.16}}, "r²SCAN": {"amorphous InGaZn₄O₇": {"valence": 0.0, "conduction": 1.32}, "amorphous Al₂O₃": {"valence": 0.12, "conduction": 4.5}}}, "binding_energy_eV": {"against 2 free F atoms": {"with both in charge 0": {"HSE06": 9.23, "HISS": 9.42, "r²SCAN": 9.94}, "at the valence edge": {"HSE06": 4.14, "HISS": 3.38, "r²SCAN": 6.57}, "at mid-gap": {"HSE06": 6.61, "HISS": 6.77, "r²SCAN": 7.89}, "at the conduction edge": {"HSE06": 9.08, "HISS": 9.42, "r²SCAN": 9.21}}}, "reaction_energy_at_mid-gap_eV": {"exchanging atoms with F₂ molecules": {"HSE06": -5.06, "HISS": -5.48, "r²SCAN": -6.18}}, "effect on the gap of amorphous InGaZn₄O₇": {"bare, it has the charge +2 across the gap, as a fixed charge or an ionised donor; with the passivant, it is neutral across the gap": ["HSE06", "r²SCAN"], "bare, it has a deep level in the gap; with the passivant, it is neutral across the gap": ["HISS"]}, "lowest_held_charges_as_the_Fermi_level_rises_through_that_gap": {"bare": {"HSE06": ["+2"], "HISS": ["+2", "0"], "TASK": ["+2", "0"], "r²SCAN": ["+2"]}, "passivated": {"HSE06": ["0"], "HISS": ["0"], "r²SCAN": ["0"]}}, "charge_transition_levels_eV": {"bare": {"+2/+1, which are never the lowest together in HSE06": {"HSE06": 3.21, "HISS": 3.76, "TASK": 2.41, "r²SCAN": 2.24}, "+2/0": {"HSE06": 2.54, "HISS": 3.02, "TASK": 1.92, "r²SCAN": 1.68}, "+1/0, which are never the lowest together in HSE06": {"HSE06": 1.88, "HISS": 2.27, "TASK": 1.42, "r²SCAN": 1.12}}, "passivated": "No deep level was found."}, "agreement_of_the_functionals": {"spread_of_the_binding_energy_at_mid-gap": "1.28 eV, or 19% of HSE06's binding energy", "all_give_the_reaction_with_the_elements_one_sign": true, "all_give_one_effect_on_the_gap": false}, "bare_at_mid-gap_in_HSE06": [{"charge": "+2", "net_spin_moment_mu_B": 0, "atoms": [{"atom": "Al185", "bonds_angstrom": {"O203": 1.704, "O197": 1.72, "O116": 1.773, "O94": 1.941}, "bond_angles_degrees": [86.6, 104.8, 114.4, 116.2, 117.0, 117.7], "iao_charge": 1.32, "iao_charge_in_the_clean_stack": 1.28}, {"atom": "Ga4", "bonds_angstrom": {"O115": 1.833, "O77": 1.871, "O104": 1.903, "O215": 1.918}, "bond_angles_degrees": [88.2, 103.2, 108.7, 109.5, 117.1, 129.6], "iao_charge": 1.14, "iao_charge_in_the_clean_stack": 1.13}, {"atom": "Ga5", "bonds_angstrom": {"O143": 1.826, "O259": 1.837, "O74": 1.863, "O112": 1.899}, "bond_angles_degrees": [91.5, 93.7, 111.4, 112.8, 120.3, 125.6], "iao_charge": 0.97, "iao_charge_in_the_clean_stack": 1.02}, {"atom": "Ga9", "bonds_angstrom": {"O258": 1.787, "O247": 1.803, "O77": 1.845, "O237": 1.903}, "bond_angles_degrees": [90.5, 96.2, 111.4, 113.7, 120.3, 125.8], "iao_charge": 1.08, "iao_charge_in_the_clean_stack": 1.06}, {"atom": "O104", "bonds_angstrom": {"Al186": 1.757, "Ga4": 1.903, "Zn38": 1.903}, "bond_angles_degrees": [102.7, 119.1, 125.0], "iao_charge": -0.98, "iao_charge_in_the_clean_stack": -1.06}, {"atom": "In13", "bonds_angstrom": {"O271": 2.065, "O98": 2.074, "O86": 2.196, "O76": 2.201, "O131": 2.291}, "iao_charge": 1.06, "iao_charge_in_the_clean_stack": 1.06}, {"atom": "O112", "bonds_angstrom": {"Ga5": 1.899, "Zn51": 1.964, "Zn46": 2.042, "Zn64": 2.102}, "bond_angles_degrees": [85.3, 87.1, 110.0, 117.2, 119.4, 140.2], "iao_charge": -1.2, "iao_charge_in_the_clean_stack": -1.27}, {"atom": "Zn24", "bonds_angstrom": {"O203": 1.95, "O247": 1.999, "O255": 2.001, "O237": 2.159, "O273": 2.19}, "iao_charge": 1.54, "iao_charge_in_the_clean_stack": 1.56}], "distances_across_the_defect_angstrom": {"Ga4–Ga5": 4.86, "Al185–Ga5": 4.95, "Al185–Ga4": 5.95}, "new_bonds_angstrom": {"Ga4–O104": 1.9, "Ga5–O112": 1.9, "O94–Al185": 1.94}, "broken_bonds_angstrom": {"Ga9–O104": 2.85, "In13–O112": 3.15, "Zn24–O104": 3.2, "Zn48–O94": 2.56}, "largest_move_of_a_host_atom_angstrom": {"within 5 Å": 1.29, "beyond": 0.84}, "included_correction_for_periodic_images_eV": 0.15}], "passivated_in_HSE06": [{"charge": "0", "net_spin_moment_mu_B": 0, "atoms": [{"atom": "F274", "bonds_angstrom": {"Ga5": 1.831, "Zn34": 1.969}, "bond_angles_degrees": [117.3], "iao_charge": -0.57}, {"atom": "F275", "bonds_angstrom": {"Al185": 1.695}, "iao_charge": -0.6}, {"atom": "Al185", "bonds_angstrom": {"F275": 1.695, "O203": 1.715, "O197": 1.725, "O116": 1.791}, "bond_angles_degrees": [89.8, 103.9, 106.1, 107.8, 124.8, 125.8], "iao_charge": 1.33, "iao_charge_in_the_clean_stack": 1.28}, {"atom": "Ga4", "bonds_angstrom": {"O115": 1.846, "O77": 1.879, "O215": 1.881, "O104": 1.902}, "bond_angles_degrees": [87.1, 102.6, 110.8, 110.9, 120.0, 124.2], "iao_charge": 1.13, "iao_charge_in_the_clean_stack": 1.13}, {"atom": "Ga5", "bonds_angstrom": {"O143": 1.821, "O74": 1.829, "F274": 1.831, "O259": 1.87}, "bond_angles_degrees": [91.0, 98.9, 113.1, 113.1, 116.6, 119.9], "iao_charge": 1.05, "iao_charge_in_the_clean_stack": 1.02}, {"atom": "Ga9", "bonds_angstrom": {"O258": 1.794, "O247": 1.806, "O77": 1.866, "O237": 1.901}, "bond_angles_degrees": [90.9, 95.4, 110.0, 112.7, 120.0, 128.5], "iao_charge": 1.08, "iao_charge_in_the_clean_stack": 1.06}, {"atom": "O104", "bonds_angstrom": {"Al186": 1.751, "Ga4": 1.902, "Zn38": 1.911}, "bond_angles_degrees": [102.9, 116.9, 125.8], "iao_charge": -0.98, "iao_charge_in_the_clean_stack": -1.06}, {"atom": "Zn24", "bonds_angstrom": {"O203": 1.908, "O247": 2.008, "O255": 2.101, "O237": 2.178, "O273": 2.204}, "iao_charge": 1.54, "iao_charge_in_the_clean_stack": 1.56}], "distances_across_the_defect_angstrom": {"Al185–Ga5": 3.71, "Ga4–Ga5": 4.38, "Al185–Ga4": 5.1}, "new_bonds_angstrom": {"Ga4–O104": 1.9, "Ga5–F274": 1.83, "Zn34–F274": 1.97, "Al185–F275": 1.7}, "broken_bonds_angstrom": {"Ga9–O104": 2.78, "Zn24–O104": 3.3, "Zn64–O90": 2.67}, "largest_move_of_a_host_atom_angstrom": {"within 5 Å": 1.23, "beyond": 0.34}, "included_correction_for_periodic_images_eV": 0.0, "near_atoms_angstrom": {"F274": [0.04, 1.03, -0.14], "F275": [-0.04, -1.35, -0.02], "Al185": [-1.65, -1.07, 0.43], "Ga5": [-0.27, 1.47, -1.89], "Zn34": [-1.1, 1.88, 1.22], "O203": [-2.23, 0.3, 1.29], "O197": [-2.5, -1.08, -1.07], "O114": [1.7, -1.82, 1.76], "O74": [0.05, 0.1, -3.05], "O77": [2.91, 1.28, -0.14], "O116": [-1.57, -2.44, 1.57], "O143": [-2.03, 1.91, -1.77], "Zn62": [2.02, -2.66, 0.02], "O215": [0.83, 2.88, 1.49], "O81": [1.68, -2.23, -1.88], "Ga4": [2.39, 1.83, 1.57], "Al180": [0.13, -2.52, 2.27], "O259": [1.03, 2.82, -1.81], "Zn23": [-0.01, -2.09, -2.86], "O115": [2.27, 0.6, 2.94], "O122": [-0.96, -3.48, -1.72], "O239": [0.64, -3.98, 1.14], "Zn24": [-3.89, 1.24, 1.16], "O255": [-2.84, 3.05, 1.25], "O258": [4.13, -1.01, -0.92], "Ga9": [4.59, 0.47, -0.03], "O237": [-4.88, 1.34, -0.77], "O104": [4.14, 2.53, 1.78], "O273": [-4.2, 1.98, 3.21], "O247": [-5.47, 0.03, 1.45], "Zn38": [4.07, 4.17, 0.8], "Al186": [5.07, 2.53, 3.27]}}], "higher_forms_with_the_passivant": {"charge 0": {"r²SCAN": [{"eV_higher": 0.16, "net_spin_moment_mu_B": 0, "new_bonds_angstrom": {"Ga4–F274": 1.84, "Ga5–O112": 1.9, "Zn23–O197": 1.96, "Al185–F275": 1.72}, "broken_bonds_angstrom": {"In13–O112": 3.02, "Zn23–O111": 2.9, "Zn23–O138": 3.48, "Zn34–O222": 2.42, "Zn64–O90": 2.77}}, {"eV_higher": 0.25, "net_spin_moment_mu_B": 0, "new_bonds_angstrom": {"Ga4–F274": 1.92, "Ga5–O197": 2.08, "Ga5–F274": 2.03, "Al185–F275": 1.72}, "broken_bonds_angstrom": {"In22–O197": 2.66}}, {"eV_higher": 0.31, "net_spin_moment_mu_B": 0, "new_bonds_angstrom": {"Ga4–O104": 1.86, "Ga5–O112": 1.91, "Zn23–O197": 1.96, "Zn34–F274": 2.17, "Al185–F274": 1.87, "Al185–F275": 1.81}, "broken_bonds_angstrom": {"Ga9–O104": 2.89, "In13–O112": 3.04, "Zn23–O111": 2.92, "Zn23–O138": 3.33, "Zn34–O255": 2.79, "Zn64–O90": 2.65}}, {"eV_higher": 0.41, "net_spin_moment_mu_B": 0, "new_bonds_angstrom": {"Ga4–F275": 1.83, "Ga5–F274": 1.94, "Zn34–F275": 2.16, "Al185–F274": 1.8}}, {"eV_higher": 0.52, "net_spin_moment_mu_B": 0, "new_bonds_angstrom": {"Ga4–F274": 2.2, "Ga4–F275": 2.0, "Ga5–F275": 1.89, "Zn34–O143": 2.29, "Al185–F274": 1.78}, "broken_bonds_angstrom": {"Ga9–O104": 2.58}}]}}, "charges_tried_and_not_held_with_the_passivant": {"r²SCAN": {"+2": "a hole lay in the stack's own filled states, wholly or in part", "+1": "a hole lay in the stack's own filled states, wholly or in part"}}, "run_times": ["r²SCAN relaxation in our DFT code, 50 runs (272 to 274 atoms): 41 to 497 s each on 16 vCPUs (AMD EPYC, Intel Xeon).", "search of the defect's forms with the learned potential PET-MAD, 6 runs (272 to 274 atoms): 330 to 671 s each on 16 vCPUs (AMD EPYC, Intel Xeon).", "r²SCAN single point with a search for lower states in our DFT code, 6 runs (272 to 274 atoms): 125 to 216 s each on 16 vCPUs (AMD EPYC).", "r²SCAN rough single points on the proposed forms in our DFT code, 17 runs (272 to 274 atoms): 83 to 195 s each on 16 vCPUs (AMD EPYC, Intel Xeon).", "relaxations with a learned potential, and not DFT, 10 runs (272 to 274 atoms): 8 to 20 s each on one shared H100.", "HSE06 relaxation in our DFT code, 6 runs (272 to 274 atoms): 317 to 564 s each on 16 vCPUs (AMD EPYC).", "HSE06 single point with a search for lower states in our DFT code (273 atoms): 607 s on 32 vCPUs (AMD EPYC).", "HSE06 relaxation in our DFT code, 2 runs (272 to 274 atoms): 464 to 873 s each on 32 vCPUs (AMD EPYC).", "HSE06 relaxation in our DFT code, 3 runs (272 to 274 atoms): 15 to 45 s each on one H200.", "HSE06 single point with a search for lower states in our DFT code, 4 runs (272 to 274 atoms): 35 to 44 s each on one H200.", "HSE06 single point with a search for lower states in our DFT code, 3 runs (272 to 274 atoms): 39 to 52 s each on one H100.", "HISS single point with a search for lower states in our DFT code, 4 runs (272 to 274 atoms): 57 to 64 s each on one H200.", "HISS single point with a search for lower states in our DFT code (273 atoms): 625 s on 32 vCPUs (AMD EPYC).", "TASK single point with a search for lower states in our DFT code, 4 runs (272 to 273 atoms): 135 to 313 s each on 16 vCPUs (AMD EPYC, Intel Xeon).", "HSE06 relaxation in our DFT code (274 atoms): 38 s on one H100."]}